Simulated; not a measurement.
{"formula": "BeO", "space_group": "P6_3mc", "property": "the thermal expansion, the Grüneisen parameter, and the volume and bulk modulus when warm", "method": {"name": "quasi-harmonic phonons, starting from the crystal as relaxed in r²SCAN", "program": "The DFT code; the learned potential PET-OMAD; the learned potential PET-MAD; the learned potential PET-OMat", "settings": {"functional": "r2SCAN", "axes": true}, "run_in": "r²SCAN", "by_quantity": ["bulk modulus: r²SCAN, Reuss's bound at 300 K", "Grüneisen parameter: r²SCAN, quasi-harmonic to first order, at 300 K", "heat capacity: r²SCAN, quasi-harmonic to first order, at constant pressure, with the electrons' part, if any, at 300 K", "linear thermal expansion: r²SCAN, quasi-harmonic to first order, at 300 K; a mean over directions", "mean linear thermal expansion: r²SCAN, quasi-harmonic to first order; a mean over directions"], "in_general": "Phonons at a few wavevectors are calculated with the crystal pulled and pushed, after relaxing it in the chosen functional. Grüneisen's relation gives the expansion, at the volume of 0 K. Further anharmonicity and magnetic disorder are left out. For 50 simple crystals at 300 K, PBEsol and r²SCAN were typically 5–10% off measurement, and one time in ten a quarter off (Adachi, 2009; Corruccini and Gniewek, 1961; others). The DFT code gives the forces and stresses. Our own scripts take the compliance and the phonons by finite differences, and sum over the modes. Learned potentials, on structures that they relaxed, usually guide the choice of wavevectors and swelling.", "caveats": ["Learned potentials only chose its wavevectors and screened its stability.", "This first-order formula was chosen here over the full quasi-harmonic one because it matched measured expansions better, and this crystal may have been among those compared."]}, "caution": "Some of these results are doubtful; see the notes after them.", "values": {"mean_linear_thermal_expansion_at_300_K_by_r²SCAN_in_10⁻⁶/K": 4.7, "mean_linear_thermal_expansion_from_300_to_1000_K_by_r²SCAN_in_10⁻⁶/K": 8.0, "mean_Grüneisen_parameter_at_300_K_by_r²SCAN": 0.99, "thermal_pressure_coefficient_at_300_K_by_r²SCAN_in_MPa/K": 3.04, "Reuss_bulk_modulus_at_300_K_by_r²SCAN_in_GPa": "214.8 (and 225.3 at 0 K without vibrations)", "heat_capacity_at_constant_pressure_at_300_K_by_r²SCAN_in_J/(K·mol_of_atoms)": 12.9, "volume_at_300_K_with_vibrations_by_r²SCAN_in_Å³_per_atom": "6.96 (and 6.85 without them)", "mean_linear_thermal_expansion_at_300_K_in_the_full_quasi-harmonic_approximation_by_r²SCAN_in_10⁻⁶/K": 4.8, "share_of_the_positive_part_of_the_expansion_at_300_K_that_modes_with_a_negative_Grüneisen_parameter_cancel_by_r²SCAN_in_%": 0, "thermal_expansion_along_a_at_300_K_by_r²SCAN_in_10⁻⁶/K": 4.8, "thermal_expansion_along_b_at_300_K_by_r²SCAN_in_10⁻⁶/K": 4.8, "thermal_expansion_along_c_at_300_K_by_r²SCAN_in_10⁻⁶/K": 4.5, "lowest_thermal_expansion_in_any_direction_at_300_K_by_r²SCAN_in_10⁻⁶/K": 4.5, "highest_thermal_expansion_in_any_direction_at_300_K_by_r²SCAN_in_10⁻⁶/K": 4.8}, "structure": {"cell": {"a": 2.69, "c": 4.37}, "sites": [["Be", "2b", "1/3", "2/3", 0], ["O", "2b", "1/3", "2/3", 0.3777]], "relaxed_in": "r²SCAN", "starting_structure": "a measured one from the Crystallography Open Database"}, "notes_on_the_results": {"notes": ["Thermal expansion, quasi-harmonic to first order, in the DFT code with r²SCAN. The phonons are frozen waves at 4 special wavevectors, in supercells of up to 16 atoms, with the crystal pulled and pushed by up to 0.8%. As a check, another set that samples the zone more coarsely (4 special wavevectors, in supercells of up to 16 atoms) gives a mean coefficient of 4.8 × 10⁻⁶/K and a mean Grüneisen parameter of 1.01. Along an axis the two sets differ by up to 0.2. Both sets were chosen by the learned potentials PET-OMAD and PET-MAD, which give 5.3 and 4.9 × 10⁻⁶/K for the mean coefficient, on structures that the potentials relaxed and DFT didn't.", "At 300 K the mean linear coefficient is 4.7 × 10⁻⁶/K: 4.8 across c and 4.5 along c. The mean coefficient is 2.3 at 200 K, 6.4 at 400 K, 7.5 at 500 K, 8.6 at 700 K, 9.4 at 1000 K and 9.7 at 1300 K, and averages 8.0 from 300 to 1000 K. The modes and the stiffness are kept as at 0 K, so a real crystal's coefficient usually rises further when hot. At 100 K these wavevectors give 0.3, which may be far off, since they stand poorly for the lowest modes.", "At 300 K the coefficient is the mean Grüneisen parameter, 0.99, times the heat capacity, 3.07 J/(K cm³), over three times the bulk modulus, 215.7 GPa by Reuss's bound, all at the volume that zero-point motion gives at 0 K. The first two multiply to the thermal pressure coefficient, by which the pressure rises at fixed volume: 3.04 MPa/K. The full quasi-harmonic approximation, which lets the crystal soften as it swells and here, as a simplification, takes each frequency as a straight line in the strain, gives 4.8 × 10⁻⁶/K, and in insulators tends to overshoot.", "The lowest third of the modes, at 397 cm⁻¹ on average and with 66% of their kinetic energy on O, have a Grüneisen parameter of 0.52, and add 1.2 × 10⁻⁶/K to the mean coefficient. For the middle third (646 cm⁻¹, 54% on O) those are 1.47 and 2.2, and for the highest (817 cm⁻¹, 70% on Be) 1.37 and 1.4. In the coarser set of wavevectors the parameters differ from these by up to 0.10, and the frequencies by up to 3%. No mode at these wavevectors has a negative Grüneisen parameter.", "If the cell were held, the thermal pressure would grow by 3.09 across c and 2.95 along c, in MPa/K. The compliances that turn that into strain, at the volume of 0 K, are S₁₁ + S₁₂ = 1.87, S₁₃ = −0.32 and S₃₃ = 2.19 per TPa.", "Zero-point motion changes the static crystal's volume by +1.44%, and warming to 300 K by a further +0.14%, which makes 6.96 Å³ per atom. That takes the bulk modulus from the static crystal's 225.3 GPa to 214.8. The heat capacity at 300 K is 12.8 J/(K·mol of atoms) at constant volume, and 12.9 at constant pressure.", "The calculated modes' frequencies follow, in cm⁻¹ at the volume of 0 K, with each one's Grüneisen parameter under an even pressure in brackets. At q = (0, 0, 1/4), which stands for 6.2% of the zone: 2 × 130 (0.40), 237 (1.29), 2 × 313 (0.21), 623 (1.29), 2 × 685 (1.83), 2 × 714 (1.64), 941 (0.84), 1068 (0.89). At q = (1/4, 0, 1/4), which stands for 37.5% of the zone: 273 (0.40), 282 (0.53), 405 (0.38), 450 (1.13), 503 (0.79), 611 (1.17), 676 (1.91), 684 (1.71), 702 (1.70), 713 (1.70), 897 (0.90), 1036 (0.88). At q = (1/2, 0, 1/4), which stands for 18.8% of the zone: 362 (0.21), 402 (0.27), 482 (0.28), 508 (0.58), 636 (1.57), 667 (2.04), 676 (2.12), 685 (1.87), 699 (1.37), 704 (0.99), 901 (0.97), 917 (0.79). At q = (1/4, 1/4, 1/4), which stands for 37.5% of the zone: 378 (0.25), 452 (0.63), 512 (0.51), 559 (0.84), 600 (0.91), 659 (1.06), 666 (1.88), 683 (1.90), 701 (1.87), 718 (1.74), 841 (0.92), 921 (0.90). Here q is in the reciprocal axes of the conventional cell.", "In DFT the crystal is stable at the wavevectors that were calculated, near the volume that zero-point motion gives it, and hasn't been tested elsewhere. It is stable throughout the zone in the learned potentials PET-OMAD, PET-MAD and PET-OMat, on structures that the potentials relaxed and DFT didn't. Left out are defects, melting and other changes of phase, and any anharmonicity beyond the modes' shift with strain."], "on_the_method": {"caveats": ["The modes and the stiffness are kept as at 0 K, so a real crystal's coefficient usually rises further when hot. At 100 K these wavevectors give 0.3, which may be far off, since they stand poorly for the lowest modes."]}}, "run_times": {"this_calculation": ["The learned potential PET-OMAD, relaxation, and quasi-harmonic phonons in supercells (4-atom unit cell): 55 s on 4 vCPUs (Intel Xeon).", "The learned potential PET-MAD, relaxation, and quasi-harmonic phonons in supercells (4-atom unit cell): 68 s on 4 vCPUs (Intel Xeon).", "The learned potential PET-OMat, relaxation, and quasi-harmonic phonons in supercells (4-atom unit cell): 51 s on 4 vCPUs (AMD EPYC).", "r²SCAN single point, 148 runs: from 2 s (4 atoms, 1,008 k-points) to 32 s (16 atoms, 96 k-points) on 4 vCPUs, summing to 35 min.", "Together these used 2.5 vCPU-hours."]}}